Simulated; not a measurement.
{"formula": "Y3MgAl8", "space_group": "R3m", "property": "relaxed structure and formation energy", "method": {"name": "r²SCAN", "program": "dft", "known_error": "On alloys and other crystals with few anions or none in our tests, it missed measured formation enthalpies by 0.05 eV per atom and volumes by 1.5% on average. Its competing phases and elements may have used any of our builds. Put on one zero, their energies agreed within 0.13 meV per atom in nine of ten, but about one magnetic run in fifty ended in another state."}, "notes": ["A learned potential took the relaxation's first steps, and DFT finished it. No distortion of lower symmetry was looked for, except any that an order of spins or orbitals brings, so the crystal may be unstable against one.", "The hull is built from a list of measured and predicted phases of these elements, in the same method. Most of those were relaxed by a learned potential and then loosely by DFT, which in a few left the potential's cell as it was.", "In our tests the cohesive energies of 22 transition metals missed by 0.4 eV per atom on average, and a compound carries its elements' errors in proportion.", "The states at the Fermi level are averaged over about 0.1 eV.", "A label such as Y1 counts that element's sites, in the structure's order.", "The formation energy is relative to hcp Y (ferromagnetic in r²SCAN, unlike the real metal; the moments lower that metal by about 40 meV per Y atom), hcp Mg and fcc Al.", "Our list of phases has no other structure of this formula, so none was compared."], "values": {"formation_energy_eV_per_atom": -0.434, "energy_above_hull_meV_per_atom": 23, "cohesive_energy_eV_per_atom": 4.0, "band_gap_eV": 0.0, "states_at_fermi_level_per_eV_per_atom": 0.61, "unenhanced_sommerfeld_coefficient_mJ_per_K2_per_mol_of_atoms": 1.44, "density_g_per_cm3": 3.55, "volume_Å3_per_atom": 19.78, "magnetic_order": "none", "dimensions_of_bonding": 3, "is_polar": true, "nearest_neighbours_Å": {"Al–Al": 2.74, "Y–Al": 3.19, "Mg–Al": 3.21}, "neighbours": {"Y1": "12 Al (3 at 3.19, 3 at 3.23 and 6 at 3.26 Å), 3 Mg at 3.36 Å and 1 Y at 3.43 Å", "Y2": "12 Al (3 at 3.21, 3 at 3.24 and 6 at 3.25 Å) and 4 Y (3 at 3.40 and 1 at 3.43 Å)", "Y3": "12 Al (6 at 3.21, 3 at 3.25 and 3 at 3.28 Å), 1 Mg at 3.33 Å and 3 Y at 3.40 Å", "Mg": "12 Al (3 at 3.21, 3 at 3.23 and 6 at 3.25 Å) and 4 Y (1 at 3.33 and 3 at 3.36 Å)", "Al1": "6 Al (3 at 2.74 and 3 at 2.75 Å), 3 Y at 3.23 Å and 3 Mg at 3.23 Å [icosahedron]", "Al2": "6 Al (3 at 2.76 and 3 at 2.77 Å) and 6 Y (3 at 3.24 and 3 at 3.25 Å) [icosahedron]", "Al3": "6 Al (1 at 2.75, 2 at 2.76 and 3 at 2.77 Å), 1 Mg at 3.21 Å and 5 Y (2 at 3.25, 2 at 3.26 and 1 at 3.28 Å) [icosahedron]", "Al4": "6 Al at 2.74 to 2.78 Å, 4 Y (1 at 3.19 and 3 at 3.21 Å) and 2 Mg at 3.25 Å [icosahedron]"}, "lowest_mixture_of_other_formulas": [{"formula": "YAl3", "space_group": "P6_3/mmc", "share_of_atoms": 0.667, "formation_energy_eV_per_atom": -0.468, "structure_is_from": "the Materials Project"}, {"formula": "YAl2", "space_group": "Fd-3m", "share_of_atoms": 0.25, "formation_energy_eV_per_atom": -0.581, "structure_is_from": "the Materials Project"}, {"formula": "Mg", "share_of_atoms": 0.083}], "energy_above_that_mixture_meV_per_atom": 23}, "structure": {"cell": {"a": 5.526, "c": 26.926}, "sites": [["Y", "3a", 0, 0, 0], ["Y", "3a", 0, 0, 0.1275], ["Y", "3a", 0, 0, 0.504], ["Mg", "3a", 0, 0, 0.6276], ["Al", "3a", 0, 0, 0.314], ["Al", "3a", 0, 0, 0.8145], ["Al", "9b", 0.1662, 0.8338, 0.3974], ["Al", "9b", 0.1676, 0.8324, 0.8977]], "relaxed_in": "r²SCAN", "before_relaxation": {"source": "a calculated one from the Alexandria database", "space_group": "R3m", "cell": {"a": 5.538, "c": 27.115}, "sites": [["Y", "3a", 0, 0, 0], ["Y", "3a", 0, 0, 0.1276], ["Y", "3a", 0, 0, 0.5047], ["Mg", "3a", 0, 0, 0.6276], ["Al", "3a", 0, 0, 0.3141], ["Al", "3a", 0, 0, 0.8147], ["Al", "9b", 0.1662, 0.8338, 0.3976], ["Al", "9b", 0.1677, 0.8323, 0.8976]]}}, "notes_on_the_results": {"notes": ["The relaxed crystal is itself among the listed phases, one from Alexandria.", "No lower state came from starting with parallel or opposed spins."]}, "run_times": {"relaxation_and_ground_state": ["The learned potential PET-MAD, first guess at the structure, which DFT may not use (12 atoms): 14 s on 4 vCPUs (AMD EPYC).", "r²SCAN single point, 8 runs (12 atoms): from 10 s (196 k-points, light settings) to 26 s (196 k-points, spin-polarised, light settings) on 4 vCPUs (AMD EPYC), summing to 2.7 min.", "r²SCAN single point, 2 runs (24 atoms, 98 k-points, spin-polarised, light settings): 10 to 14 s each on 16 vCPUs (AMD EPYC).", "r²SCAN relaxation (12 atoms, 196 k-points, 4 steps): 9 s on 16 vCPUs (AMD EPYC).", "r²SCAN single point with band energies (12 atoms, 196 k-points, bands at 98 k-points): 9 s on 16 vCPUs (AMD EPYC).", "Together these used 23 vCPU-minutes."]}}